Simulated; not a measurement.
{"material": "amorphous SiO₂/largely crystalline HfO₂ with an oxide layer of 75% Nb and 25% Mo", "family": "dipole layers between amorphous silica and largely crystalline hafnia", "design": {"dopant": "Mo", "codopant": "Nb", "share": 75}, "added_cations_1e14_per_cm2": {"Mo": 1.81, "Nb": 5.44}, "method": "Learned potentials made this structure. NEP89 quenched the two films, and PET-MAD relaxed them, and then, with every mass set to 25 u, melted the middle of the stack at 5000 K, held it at 3200 K for 4.5 ps, cooled it to 1400 K in 9 ps and then to 100 K, and relaxed it. r²SCAN at 500 eV (PAW, Γ point, dipole correction) then relaxed it for up to 12 steps, towards 0.12 eV/Å. Atoms tagged 0 stayed where the potentials put them, and those tagged 2 moved as one body. The undoped stacks' and crystalline oxides' values were calculated beforehand in the DFT code, with the same PAW files. A threshold shift is the vacuum step of a blank, which is the same stack with a layer of HfO₂, less this stack's.", "check_against_measurements": "This method missed its check: for six elements, differences between mean shifts were 0.32 V off, where 0.25 was allowed and predicting no change gives 0.44. That supports a large change's direction, and not its size. The other quantities are unchecked. No measured shift was compared for Mo. No measured shift was compared for Nb.", "limits": "There is no silicon channel, gate metal or fixed charge, and the layer was put at the interface by hand. The potentials have no explicit long-range electrostatics. PET-MAD's energies favour large dipoles more than r²SCAN's do, so it probably exaggerates differences between layers. The slab's free faces can set its gap. The melt's height is fixed by an assumed volume for each oxide, which the added thickness mostly repeats.", "note": "This is one small glass. Its step scatters from glass to glass by 0.6 to 1.2 V, depending on the layer, so only the mean of many is a prediction. A state's shares are as the DFT code divides it among the atoms, and another division would give other shares.", "zero_of_the_shifts": "The blank only adds HfO₂ to HfO₂, which should shift nothing, yet its vacuum step lies 0.26 ± 0.05 V from that of the stack with no layer, for an unknown cause. So the zero of these shifts is unsure by about that much, and those from the blank were mostly more negative than the measured ones. This layer's mean shift is negative from the blank and positive from the stack with no layer, so the calculation doesn't show which way it moves a threshold.", "threshold_shift_of_all_cells_V": {"mean": -0.178, "standard_error": 0.065, "cells": 124, "mean_from_the_stack_with_no_layer": 0.084}, "r2SCAN": {"vacuum_step_hafnia_less_silica_eV": -1.931, "slab_gap_eV": 2.22, "highest_filled_state_shares": {"Si": 0.0, "O": 0.95, "Hf": 0.02, "Nb": 0.01, "Mo": 0.0}, "lowest_empty_state_shares": {"Si": 0.0, "O": 0.35, "Hf": 0.04, "Nb": 0.0, "Mo": 0.6}, "threshold_shift_V": -0.091, "largest_force_left_eV_per_angstrom": 0.073, "dopants": {"Mo": {"effective_coordination_number": 5.0, "oxygen_bond_angstrom": 1.862, "share_of_its_oxygens_on_Si": 0.09, "share_of_its_oxygens_on_Hf": 0.73}, "Nb": {"effective_coordination_number": 4.44, "oxygen_bond_angstrom": 1.91, "share_of_its_oxygens_on_Si": 0.23, "share_of_its_oxygens_on_Hf": 0.5}}, "Si_O_Si_bridges": 44, "oxygens_on_one_Si": 8, "O_O_bonds": 0}, "structure_from_the_learned_potentials": {"cell_angstrom": [10.5, 10.5, 30.0], "elements": "Si O Si O Si O Si Si O O O Si O Si O O O Si O O O O Si O Si O O O O Si O O O O O O Si Si Si Si Si O O O O O Si O O O O O O O O O Si O O O Si Si O O O Si O Si O O Si Si O O Hf Hf O O Hf O Hf O O O O Hf Hf O Hf O Hf O O Hf O O O O O Hf O Hf O O O O Hf O O O O Hf O O Hf O O Hf Hf O O Hf O Hf Hf O Hf O O O Hf O O O Hf O O O O O O Hf Hf O Nb O O Nb O O Nb O O O O O O O O Nb O O O O O O O Nb Mo O O Mo Nb", "tags": "01010000111111011111110110011001001011101000011110000010000101001101001012122112212112211222111221112121111122121111221112221212122122122212122211111111111111111111111111111", "positions_angstrom": [[3.743, 9.258, 7.261], [5.602, 3.367, 10.709], [0.996, 9.025, 6.42], [3.639, 1.568, 10.805], [5.669, 6.847, 7.427], [3.729, 0.395, 7.475], [1.188, 6.043, 6.1], [9.689, 3.949, 5.869], [7.866, 0.876, 13.054], [0.932, 8.96, 12.707], [9.946, 2.562, 13.029], [8.688, 1.712, 9.249], [1.157, 7.816, 10.293], [1.479, 3.899, 10.847], [6.398, 7.084, 8.852], [1.386, 4.311, 12.438], [6.042, 7.507, 14.724], [8.55, 7.495, 12.294], [0.378, 4.667, 9.916], [9.012, 1.215, 10.765], [7.602, 6.382, 12.949], [3.023, 1.467, 16.901], [3.985, 4.706, 6.222], [7.72, 3.26, 12.067], [2.108, 1.083, 11.096], [5.349, 4.508, 5.296], [6.988, 3.467, 7.13], [8.234, 3.268, 9.559], [1.143, 2.315, 10.661], [10.188, 5.199, 8.535], [9.614, 4.097, 7.496], [10.089, 0.121, 14.161], [8.946, 6.193, 8.819], [3.477, 3.138, 6.46], [5.717, 0.952, 17.424], [4.702, 2.614, 8.542], [7.148, 3.802, 10.665], [8.543, 10.22, 13.964], [4.21, 2.91, 10.071], [4.295, 1.884, 7.157], [6.247, 6.229, 13.786], [2.595, 9.152, 6.112], [4.532, 5.652, 7.472], [8.241, 4.316, 5.164], [0.747, 9.041, 8.03], [3.025, 4.04, 10.265], [0.97, 7.594, 11.886], [8.066, 7.801, 10.771], [7.684, 10.284, 15.339], [8.18, 1.117, 6.125], [0.695, 7.567, 5.753], [9.844, 1.242, 8.135], [0.072, 10.287, 5.931], [0.232, 5.026, 5.283], [1.795, 10.315, 10.155], [2.716, 5.594, 5.697], [6.854, 4.629, 5.978], [5.634, 1.477, 6.345], [7.288, 1.22, 8.536], [4.853, 6.051, 12.968], [9.772, 1.103, 6.483], [8.684, 1.978, 12.206], [5.046, 8.304, 6.925], [3.22, 8.6, 8.654], [7.17, 5.382, 10.565], [7.676, 6.636, 9.712], [6.85, 6.189, 6.488], [1.745, 8.945, 9.305], [0.929, 5.877, 7.711], [10.278, 2.436, 5.685], [1.088, 10.246, 13.654], [7.044, 1.832, 7.04], [1.876, 10.002, 15.018], [3.147, 3.004, 22.824], [5.633, 1.233, 19.599], [1.898, 6.496, 24.41], [6.001, 4.751, 24.834], [9.653, 3.034, 19.283], [2.846, 9.991, 20.717], [0.752, 4.747, 24.837], [1.899, 2.998, 24.41], [4.286, 1.292, 21.204], [8.396, 2.998, 22.824], [6.865, 2.8, 19.097], [4.347, 2.987, 19.211], [9.81, 8.246, 23.306], [7.148, 2.999, 24.411], [5.156, 2.063, 14.949], [3.028, 3.072, 20.722], [0.754, 8.247, 24.83], [4.561, 8.25, 23.306], [5.675, 10.0, 23.021], [4.296, 4.727, 21.186], [2.044, 10.315, 16.949], [3.45, 6.975, 15.22], [0.753, 1.249, 24.833], [8.395, 6.502, 22.824], [9.645, 1.092, 20.837], [9.716, 6.586, 19.332], [5.463, 8.407, 19.347], [3.194, 4.752, 24.782], [8.308, 6.489, 20.79], [0.424, 6.495, 23.021], [3.366, 8.856, 17.13], [4.228, 8.235, 21.121], [1.795, 4.76, 20.933], [8.239, 9.906, 20.648], [9.522, 8.264, 21.248], [0.426, 2.999, 23.02], [3.145, 9.998, 22.822], [9.476, 9.456, 19.062], [9.811, 4.747, 23.307], [5.389, 3.903, 16.916], [2.251, 6.772, 12.369], [3.647, 3.205, 16.141], [1.763, 1.314, 20.827], [8.445, 1.252, 24.782], [1.897, 9.997, 24.407], [3.126, 6.405, 20.623], [7.09, 4.888, 20.459], [4.249, 10.08, 19.32], [9.811, 1.249, 23.306], [6.003, 1.249, 24.836], [7.147, 6.5, 24.409], [8.123, 3.027, 20.652], [3.195, 8.249, 24.781], [5.698, 4.543, 18.847], [3.195, 1.251, 24.775], [7.012, 7.984, 20.586], [8.442, 4.75, 24.779], [4.561, 4.75, 23.307], [0.167, 5.074, 17.391], [8.446, 8.249, 24.782], [8.395, 10.0, 22.825], [0.365, 4.81, 19.494], [5.674, 2.999, 23.022], [3.146, 6.499, 22.824], [6.004, 8.252, 24.833], [6.768, 10.037, 19.282], [0.422, 9.998, 23.02], [9.559, 4.729, 21.174], [4.563, 1.249, 23.305], [7.149, 9.999, 24.411], [5.674, 6.501, 23.019], [7.485, 4.198, 16.085], [3.469, 4.113, 14.348], [1.85, 0.804, 12.674], [4.808, 8.319, 15.972], [8.467, 8.804, 13.214], [1.569, 3.021, 19.103], [3.121, 5.819, 13.759], [2.854, 4.858, 17.017], [1.197, 5.696, 14.875], [0.242, 1.1, 17.688], [5.914, 8.053, 17.406], [0.807, 8.018, 17.363], [1.801, 6.315, 18.973], [4.699, 6.405, 19.228], [7.107, 1.258, 21.06], [0.28, 3.891, 14.146], [9.171, 4.375, 15.15], [7.439, 5.119, 17.678], [10.049, 6.868, 12.203], [1.728, 8.205, 20.659], [6.466, 4.908, 14.695], [1.492, 10.128, 19.091], [5.085, 10.0, 15.24], [0.355, 8.23, 19.224], [6.23, 0.964, 15.785], [7.56, 2.317, 16.069], [1.264, 2.937, 15.222], [0.442, 1.544, 19.357], [1.5, 6.097, 16.794]]}, "structure_after_r2SCAN": {"cell_angstrom": [10.5, 10.5, 30.0], "elements": "Si O Si O Si O Si Si O O O Si O Si O O O Si O O O O Si O Si O O O O Si O O O O O O Si Si Si Si Si O O O O O Si O O O O O O O O O Si O O O Si Si O O O Si O Si O O Si Si O O Hf Hf O O Hf O Hf O O O O Hf Hf O Hf O Hf O O Hf O O O O O Hf O Hf O O O O Hf O O O O Hf O O Hf O O Hf Hf O O Hf O Hf Hf O Hf O O O Hf O O O Hf O O O O O O Hf Hf O Nb O O Nb O O Nb O O O O O O O O Nb O O O O O O O Nb Mo O O Mo Nb", "tags": "01010000111111011111110110011001001011101000011110000010000101001101001012122112212112211222111221112121111122121111221112221212122122122212122211111111111111111111111111111", "positions_angstrom": [[3.743, 9.258, 7.261], [5.642, 3.228, 10.746], [0.996, 9.025, 6.42], [3.672, 1.468, 10.74], [5.669, 6.847, 7.427], [3.729, 0.395, 7.475], [1.188, 6.043, 6.1], [9.689, 3.949, 5.869], [8.035, 0.638, 13.096], [1.222, 8.75, 12.65], [10.041, 2.37, 12.958], [8.698, 1.651, 9.252], [1.284, 7.671, 10.23], [1.517, 3.806, 10.784], [6.398, 7.084, 8.852], [1.505, 4.143, 12.392], [6.352, 7.171, 14.618], [8.763, 7.25, 12.258], [0.413, 4.614, 9.891], [9.007, 1.072, 10.74], [7.928, 6.044, 12.916], [3.401, 1.133, 16.753], [3.985, 4.706, 6.222], [7.747, 3.072, 12.085], [2.148, 1.0, 11.051], [5.349, 4.508, 5.296], [6.988, 3.467, 7.13], [8.298, 3.205, 9.599], [1.177, 2.224, 10.603], [10.188, 5.199, 8.535], [9.614, 4.097, 7.496], [10.333, -0.097, 14.09], [8.946, 6.193, 8.819], [3.477, 3.138, 6.46], [6.107, 0.504, 17.361], [4.702, 2.614, 8.542], [7.182, 3.686, 10.697], [8.806, 9.962, 13.916], [4.248, 2.835, 10.074], [4.295, 1.884, 7.157], [6.543, 5.87, 13.712], [2.595, 9.152, 6.112], [4.532, 5.652, 7.472], [8.241, 4.316, 5.164], [0.747, 9.041, 8.03], [3.07, 3.967, 10.251], [1.202, 7.391, 11.82], [8.108, 7.64, 10.824], [8.027, 9.91, 15.335], [8.18, 1.117, 6.125], [0.695, 7.567, 5.753], [9.844, 1.242, 8.135], [0.072, 10.287, 5.931], [0.232, 5.026, 5.283], [1.754, 10.23, 10.161], [2.716, 5.594, 5.697], [6.854, 4.629, 5.978], [5.634, 1.477, 6.345], [7.288, 1.22, 8.536], [5.156, 5.715, 12.865], [9.772, 1.103, 6.483], [8.739, 1.801, 12.202], [5.046, 8.304, 6.925], [3.22, 8.6, 8.654], [7.141, 5.267, 10.523], [7.65, 6.554, 9.714], [6.85, 6.189, 6.488], [1.75, 8.885, 9.29], [0.929, 5.877, 7.711], [10.278, 2.436, 5.685], [1.327, 10.046, 13.58], [7.044, 1.832, 7.04], [2.144, 9.761, 14.918], [3.708, 2.4, 22.75], [6.162, 0.654, 19.506], [2.459, 5.891, 24.336], [6.562, 4.146, 24.76], [10.157, 2.423, 19.284], [3.4, 9.406, 20.645], [1.312, 4.142, 24.763], [2.459, 2.394, 24.336], [4.843, 0.678, 21.133], [8.957, 2.393, 22.75], [7.35, 2.263, 19.043], [4.828, 2.374, 19.146], [10.371, 7.642, 23.232], [7.709, 2.394, 24.337], [5.506, 1.684, 14.836], [3.553, 2.482, 20.662], [1.314, 7.642, 24.757], [5.121, 7.646, 23.232], [6.236, 9.395, 22.947], [4.848, 4.126, 21.088], [2.4, 10.011, 16.83], [3.768, 6.605, 15.081], [1.314, 0.644, 24.759], [8.956, 5.897, 22.75], [10.242, 0.438, 20.802], [10.218, 5.989, 19.266], [5.986, 7.834, 19.272], [3.755, 4.147, 24.708], [8.833, 5.892, 20.723], [0.985, 5.89, 22.947], [3.653, 8.496, 16.966], [4.775, 7.656, 21.055], [2.336, 4.171, 20.869], [8.743, 9.301, 20.564], [10.092, 7.665, 21.164], [0.987, 2.394, 22.946], [3.705, 9.393, 22.749], [9.978, 8.892, 19.002], [10.372, 4.142, 23.233], [5.757, 3.447, 16.866], [2.486, 6.54, 12.266], [4.054, 2.822, 15.926], [2.309, 0.723, 20.815], [9.006, 0.647, 24.708], [2.458, 9.392, 24.334], [3.638, 5.83, 20.547], [7.597, 4.321, 20.433], [4.759, 9.481, 19.22], [10.372, 0.644, 23.232], [6.563, 0.644, 24.762], [7.707, 5.895, 24.335], [8.614, 2.49, 20.586], [3.756, 7.644, 24.707], [6.14, 3.972, 18.825], [3.756, 0.646, 24.702], [7.57, 7.414, 20.499], [9.003, 4.145, 24.705], [5.121, 4.145, 23.233], [0.632, 4.473, 17.356], [9.007, 7.645, 24.708], [8.956, 9.396, 22.751], [0.891, 4.208, 19.428], [6.235, 2.394, 22.948], [3.706, 5.894, 22.75], [6.564, 7.647, 24.759], [7.284, 9.457, 19.186], [0.983, 9.393, 22.946], [10.093, 4.159, 21.111], [5.124, 0.644, 23.231], [7.71, 9.394, 24.337], [6.235, 5.896, 22.945], [7.775, 3.828, 16.028], [3.736, 3.779, 14.16], [1.982, 0.689, 12.631], [5.109, 7.94, 15.87], [8.717, 8.553, 13.18], [2.064, 2.401, 19.074], [3.397, 5.502, 13.602], [3.306, 4.451, 16.869], [1.507, 5.334, 14.814], [0.679, 0.552, 17.684], [6.202, 7.577, 17.301], [1.206, 7.42, 17.348], [2.286, 5.75, 18.934], [5.193, 5.844, 19.174], [7.686, 0.669, 20.95], [0.516, 3.588, 14.092], [9.448, 4.099, 15.141], [7.803, 4.664, 17.671], [10.273, 6.68, 12.11], [2.274, 7.638, 20.586], [6.718, 4.567, 14.656], [1.986, 9.61, 19.056], [5.424, 9.629, 15.146], [0.84, 7.644, 19.207], [6.571, 0.573, 15.706], [7.89, 1.95, 15.95], [1.524, 2.558, 15.066], [0.964, 0.922, 19.385], [1.872, 5.598, 16.714]]}, "run_times": ["melt and quench of 2 cells with the learned potential PET-MAD, 64 runs (173 atoms): 2,499 to 8,274 s each on 4 vCPUs (AMD EPYC, Intel Xeon).", "r²SCAN relaxation, 127 runs (173 atoms): 129 to 1,338 s each on 16 vCPUs (AMD EPYC, Intel Xeon).", "HSE06 single point, 4 runs (173 atoms): 445 to 1,099 s each on 16 vCPUs (AMD EPYC, Intel Xeon)."]}